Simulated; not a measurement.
{"formula": "SrAuAl6", "space_group": "P4/mmm", "property": "phonon-limited electrical resistivity", "method": {"name": "Harmonic phonons and their coupling to the electrons by linear response in r²SCAN, without spin–orbit coupling, and then the Boltzmann equation, whose result our own script scales to the converged plasma energy", "program": "dft", "known_error": "In our tests it gave 0.35 to 1.6 times the measured resistivities of 37 compounds, and typically 0.85 times."}, "notes": ["The mesh of phonons stands for a supercell 12 Å wide. The electrons' smearing of 0.4 eV, with which the phonons were calculated, can hide a weak charge-density wave. For the sums over the Fermi surface, the phonons and their coupling were interpolated onto a much denser mesh.", "The resistivity that is given without an axis is the inverse of the conductivity's mean over directions, the mean free path is a mean too, and the plasma energy a root mean square.", "Spin–orbit coupling is left out, which may matter with Au.", "In our tests on 20 superconductors, λ in r²SCAN was typically 1.5 times the value inferred from experiment."], "caution": "Some of these results are doubtful; see the notes after them.", "structure": {"cell": {"a": 4.348, "c": 8.641}, "sites": [["Sr", "1a", 0, 0, 0], ["Au", "1b", 0, 0, 0.5], ["Al", "2h", 0.5, 0.5, 0.1512], ["Al", "4i", 0, 0.5, 0.3302]], "relaxed_in": "r²SCAN", "starting_structure": "a calculated one from the Open Quantum Materials Database"}, "values": {"resistivity_300K_microohm_cm": 15, "resistivity_by_axis_300K_microohm_cm": {"a": 13, "c": 20}, "resistivity_rise_300K_percent_per_K": 0.39, "resistivity_77K_microohm_cm": 1.9, "resistivity_of_8nm_wire_along_best_of_three_axes_300K_microohm_cm": 43, "current_weighted_mean_free_path_300K_nm": 16, "drude_lifetime_300K_fs": 17, "electronic_thermal_conductivity_by_wiedemann_franz_300K_W_per_m_K": 49, "plasma_energy_eV": 4.4, "plasma_energy_by_axis_eV": {"a": 4.6, "c": 4.0}, "root_mean_square_fermi_speed_1e6_m_per_s": 0.8, "states_of_both_spins_at_fermi_level_per_eV_per_atom": 0.23, "electron_phonon_coupling_lambda": 0.29, "transport_electron_phonon_coupling": 0.29, "phonon_energy_below_which_half_of_the_transport_coupling_lies_meV": 27, "phonon_energy_below_which_half_of_the_resistivity_at_77K_lies_meV": 11}, "ground_state": {"method": "r²SCAN", "program": "dft", "energy_above_hull_meV_per_atom": 5, "magnetic_order": "none"}, "notes_on_the_results": {"notes": ["The density of states is averaged over much less than 0.1 eV, and a mean over that range differs from it.", "In μΩ cm, the resistivity is 1207 times the transport coupling, λ_tr, over the square of the plasma energy in eV, times 0.92 for how fully 300 K excites the phonons, and times 0.90 for the rest: the current favours the states that scatter least, and the bands change within kT of the Fermi level. The rise with temperature and the value at 77 K are by Ziman's formula, which at 77 K lay 10 to 80% above the full Boltzmann equation in our tests.", "The wire is a square one along a, the best of three directions at right angles, whose walls scatter every electron diffusely. Wires in other directions may differ: in our two tests on cubic metals, they gave up to 7% more in NiAl, and about twice as much in ReO₃.", "The mean free path isn't scaled to the converged plasma energy, and its convergence with the mesh for the Fermi surface wasn't checked. With an eighth of the points on the mesh for the Fermi surface, the resistivity comes out within 1%, and the wire's differs by under 1%. The density of states on the mesh for the Fermi surface is 6% above the converged one, so λ is probably about as much too high. The figure that is given for the states at the Fermi level is the converged one, and not the mesh's. There were 2 runs, in which the phonons' mesh, the k-points and the Fermi surface's mesh stood for supercells of the following widths. At 12, 37 and 98 Å, the Fermi surface wasn't well resolved, and λ was 0.29. The run at 12, 37 and 147 Å gave this result. The phonons' own mesh wasn't refined. At q = (0, 0, 0.5), q = (0.5, 0, 0.5) and q = (0.5, 0.5, 0.5) in the reciprocal axes of the cell that is given, where a distortion would double the primitive cell, the phonons are merely interpolated, so an instability there could be missed."]}, "run_times": {"this_property": ["r²SCAN single point, 2 runs (8 atoms): 5 s (64 k-points) and 14 s (512 k-points) on 4 vCPUs (Intel Xeon).", "r²SCAN relaxation (8 atoms, 216 k-points, 2 steps): 18 s on 4 vCPUs (Intel Xeon).", "r²SCAN DFPT electron–phonon coupling with its ground state, Boltzmann resistivity and Eliashberg equations (8 atoms, 216 k-points, 8-point q-mesh, 4,096-point fine k- and q-mesh): 57 min on 16 vCPUs (Intel Xeon).", "r²SCAN DFPT electron–phonon coupling with its ground state, Boltzmann resistivity and Eliashberg equations (8 atoms, 216 k-points, 8-point q-mesh, 13,824-point fine k- and q-mesh): 19 min on 60 vCPUs (Intel Xeon).", "Together these used 34 vCPU-hours."]}}